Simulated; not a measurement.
{"formula": "NaBa4CuO4(CO3)2", "space_group": "I-42m", "property": "refractive index and optical absorption", "method": {"name": "r²SCAN by independent particles, moved to HSE06's gap, without excitons, local fields, phonons or spin–orbit coupling", "program": "dft"}, "notes": ["Local fields, which are strong in a molecule or a molecular ion, would lower the index most along its bonds, and can halve the birefringence, though they hardly changed a carbonate's.", "The onsets share the error of HSE06's gap. In our one test on a compound with trivalent Cu, Ag or Au, the mixed-valent AgO, HSE06's gap was a few tenths of an eV narrower than the measured one, though it often overstates other metals' gaps between d levels.", "Coordinates of k are in the reciprocal axes of the conventional cell.", "The remaining notes are on the crystal's structure and ground state.", "In our tests on oxides and fluorides of Cu or Ag that is beyond divalent, the gap in r²SCAN was typically 45 to 65% narrower than HSE06's, which may itself be too wide."], "caution": "Some of these results are doubtful; see the notes after them.", "structure": {"cell": {"a": 5.826, "c": 15.427}, "sites": [["Na", "2a", 0, 0, 0], ["Ba", "8h", 0, 0.5, 0.1173], ["Cu", "2b", 0, 0, 0.5], ["C", "4e", 0, 0, 0.2322], ["O", "4e", 0, 0, 0.148], ["O", "8i", 0.1367, 0.1367, 0.2722], ["O", "8i", 0.2229, 0.2229, 0.5024]], "relaxed_in": "r²SCAN", "starting_structure": "a calculated one from the Materials Project"}, "values": {"refractive_index_at_long_wavelengths": 1.84, "electronic_permittivity": 3.4, "refractive_index_at_589_nm": 1.89, "refractive_index_at_589_nm_by_polarisation": {"across c": 1.92, "along c": 1.82}, "birefringence_at_long_wavelengths": 0.075, "birefringence_at_589_nm": 0.106, "abbe_number": 25, "onset_of_direct_absorption_at_1_per_μm_eV": 3.72, "onset_above_band_gap_eV": 0.92, "onset_of_direct_absorption_at_10_per_μm_eV": 3.77, "direct_absorption_at_589_nm_per_μm": 0, "efficiency_of_an_ideal_solar_cell_0.5_μm_thick_by_direct_absorption_percent": 0.4}, "ground_state": {"method": "r²SCAN", "program": "dft", "energy_above_hull_meV_per_atom": 0, "magnetic_order": "none"}, "notes_on_the_results": {"notes": ["The shift to HSE06's gap, of 1.51 eV, is probably set by d or f levels. It would then be false for the other transitions, and this spectrum far from the real one.", "Every transition is moved up by 1.51 eV, which makes the least direct gap 3.54 eV, as in HSE06. The band gap in HSE06 is 2.80 eV, and without phonons nothing is absorbed between the two.", "The transition across r²SCAN's least direct gap, at the zone-boundary point k = (0.5, 0.5, 0), is forbidden or nearly so: its Kane energy 2|p|²/m is under 0.01 eV. The first transition at that point whose mean Kane energy is 1 eV or more lies 1.68 eV higher.", "Some polarisation reaches 1 per μm at 3.72 eV, and at 4.57 eV all of them do, a spread of 0.86 eV. By axis, it is first reached at 3.72 eV across c and 4.57 eV along c. In between, the strongest absorption falls back to 1.2 per μm, at 4.56 eV.", "Up to 11 eV, the mean ε₂, smoothed, has peaks of 1.9 at 4.2 eV, 1.9 at 5.8 eV and 5.5 at 9.4 eV.", "Sunlight (AM1.5G) offers 3.1 mA/cm² above the band gap of 2.80 eV, of which a film 500 nm thick on a mirror, with no reflection at its front, absorbs 0.2 by direct transitions. With only the radiative loss of a perfect absorber with that gap, a film's efficiency would be 0.4%. With so indirect a gap a real film also absorbs with a phonon's help, as silicon does, and could be far more efficient.", "If this gap lies between the filled and the empty d levels of Cu, HSE06 may overstate it, since in pyrite it sets such levels over 1 eV farther apart than GW does (Zhang and Jiang, 2021, Front. Chem. 9, 747972). The onsets would then be too high, and the index too low.", "In hindsight, the test on AgO probably shows no error of HSE06's."], "on_the_method": {"known_error": "In our test on pyrite, in which so large a shift was set by d levels, this method put the edge of absorption over 1 eV too high."}}, "run_times": {"this_property": ["HSE06 single point with band energies (18 atoms, 32 k-points, bands at 2 k-points): 27 s on 16 vCPUs (AMD EPYC).", "r²SCAN single point with independent-particle optics, 2 runs (18 atoms, 75 k-points): 28 s (1 k-point for the optics, 47 empty bands) and 8.2 min (76 empty bands) on 4 vCPUs (AMD EPYC).", "Together these used 42 vCPU-minutes."]}}